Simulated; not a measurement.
{"formula": "Ca3Pd2Zn4", "space_group": "C2/m", "property": "orbital make-up of the electronic states", "method": {"name": "r²SCAN, with Löwdin's projections of the states", "program": "our DFT code", "known_error": "In our tests on 61 crystals, our DFT code and VASP agreed within 0.05 eV on a centre and 1 point on a share nine times in ten, but another choice of orbitals often changes a share by 10 to 60% of itself, and typically moves a centre by 0.1 eV, or by 0.3 for an early metal's d and 0.7 for a metal's p."}, "notes": ["Our DFT code projects the states on free atoms' orbitals, made orthogonal by Löwdin's method, and our own script averages over energy, so counts and shares are approximate.", "A shell's centre is the mean energy of the middle 80% of its filled states, over all its element's atoms, and its marks are the means around their 10% and 90% points. Its count includes its share of the bonds, so a formally empty shell has one too.", "In our tests against measurement (in arXiv:1505.05245 and arXiv:2007.11150), r²SCAN put the d states of Zn and Cd 1.6 to 3.2 eV too high.", "Energies are from the Fermi level, and states are counted down to −12 eV, or −17 for Zn 3d. A shell may have gaps between its marks, so its centre is a mean and needn't be a level. Weight in a distant band can pull a mark far out, and the centre too.", "Densities of states are of both spins, and are converged to about 5%, except beside narrow peaks and in dips. Those at the Fermi level are averaged over about 0.1 eV, so beside a steep edge they take in its tail.", "The empty d shell of Ca is projected on for the shares, and not for the counts.", "The d shell of Ca is wide enough to take in part of the neighbours' states, so its weight at the Fermi level can be too high."], "caution": "Some of these results are doubtful; see the notes after them.", "structure": {"cell": {"a": 10.364, "b": 4.487, "c": 8.602, "beta": 110.02}, "sites": [["Ca", "2a", 0, 0, 0], ["Ca", "4i", 0.3607, 0, 0.3124], ["Pd", "4i", 0.3439, 0, 0.6821], ["Zn", "4i", 0.1035, 0, 0.427], ["Zn", "4i", 0.2768, 0, 0.939]], "relaxed_in": "r²SCAN", "starting_structure": "a calculated one from the Alexandria database"}, "values": {"filled_shells": {"Pd 4d": {"electrons_per_atom": 9.7, "centre_eV": -2.98, "lower_mark_eV": -4.0, "upper_mark_eV": -2.2}, "Zn 3d": {"electrons_per_atom": 10.0, "centre_eV": -7.37, "lower_mark_eV": -7.7, "upper_mark_eV": -7.1}}, "states_at_the_fermi_level_per_eV_per_atom": 0.57, "mean_states_per_eV_per_atom_in_ranges_from_the_fermi_level": {"−1.5 to 0 eV": 0.38, "−0.3 to 0 eV": 0.51, "0 to 0.3 eV": 0.5, "0 to 1.5 eV": 0.55}, "shares_at_the_fermi_level_percent": {"Ca 3d": 32, "Pd 4d": 6, "Zn 3d": 1, "the rest": 62}, "states_at_the_fermi_level_per_eV_per_atom_of_its_element": {"Ca 3d": 0.55, "Pd 4d": 0.16, "Zn 3d": 0.007}}, "ground_state": {"method": "r²SCAN", "program": "our DFT code", "energy_above_hull_meV_per_atom": 62, "magnetic_order": "none"}, "notes_on_the_results": {"notes": ["Within 1.5 eV of the Fermi level the density of states, per eV and atom and averaged over about 0.1 eV, is highest (0.62) at +0.95 eV. Within 1.5 eV of the Fermi level it is lowest (0.32) at −1.45 eV.", "The rest of the states lies in shells that aren't named, such as most elements' outer s, or in no orbital, as between the atoms. At the Fermi level it is so large that the named shells are a poor description. Most metals' empty p shells aren't projected on, so their neighbours' counts and shares take in part of that weight."]}, "run_times": {"this_property": ["Our DFT code, r²SCAN single point with density of states, 2 runs (9 atoms, 405 k-points, 2,048-point k-mesh for the density of states): 34 to 36 s each on 16 vCPUs (AMD EPYC).", "Of these, the runs added for the analysis of the shells (methods run: r²SCAN) used 9.6 vCPU-minutes.", "Of these, the runs added for the analysis of the Fermi level (methods run: r²SCAN) used 9.1 vCPU-minutes.", "A calculation may also rest on runs that weren't added for it."]}}